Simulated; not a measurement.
{"formula": "CaAl2SiO6", "space_group": "Cc", "property": "Raman spectrum", "method": {"name": "harmonic modes at Γ, from force constants, Born charges and Raman tensors by perturbation theory in r²SCAN, with Placzek's formula for a powder's areas at 532 nm and 300 K, off resonance", "program": "The DFT code, with our own scripts for the modes, their symmetries and their areas", "known_error": "In our tests on 40 insulators, half of 110 measured Raman lines were met within 1.4%, and nine in ten within 7%; the line of largest area was the one that is measured strongest in 8 of 10 crystals (whose spectra we took from memory), and no efficiency was set against a measured one."}, "notes": ["Strongest means of largest area. Widths aren't calculated, and a narrow line may stand taller.", "Only a few kinds of bond are examined in naming a mode's motion, so it may also stretch others.", "Stability away from Γ wasn't calculated.", "The remaining notes are on the crystal's structure and ground state.", "The gap in r²SCAN is typically 20 to 30% too narrow, by our tests."], "caution": "The crystal's structure or ground state is in some doubt; see the notes after the results.", "structure": {"cell": {"a": 9.631, "b": 8.631, "c": 5.268, "beta": 105.91}, "sites": [["Ca", "4a", 0, 0.1866, 0], ["Al", "4a", 0.0081, 0.4107, 0.5208], ["Al", "4a", 0.2972, 0.402, 0.9695], ["Si", "4a", 0.2223, 0.0963, 0.5418], ["O", "4a", 0.1065, 0.4266, 0.8833], ["O", "4a", 0.1402, 0.2576, 0.4626], ["O", "4a", 0.1626, 0.0111, 0.7714], ["O", "4a", 0.3737, 0.4742, 0.7329], ["O", "4a", 0.3719, 0.2226, 0.0802], ["O", "4a", 0.3973, 0.0898, 0.634]], "relaxed_in": "r²SCAN", "starting_structure": "a calculated one from the Materials Project"}, "values": {"lines_allowed_by_symmetry": 57, "strongest_line_cm-1": 666, "strongest_line_percent_of_area": 24, "strongest_line_efficiency_1e-9_per_cm_per_sr": 15, "total_efficiency_1e-9_per_cm_per_sr": 63, "lines": [{"frequency_cm-1": 142, "symmetry": "A″", "area_percent_of_strongest": 1, "kinetic_energy_and_motion": "Ca 70%"}, {"frequency_cm-1": 154, "symmetry": "A′", "area_percent_of_strongest": 13, "kinetic_energy_and_motion": "O 45%, Ca 27%, Si 16%"}, {"frequency_cm-1": 175, "symmetry": "A′", "area_percent_of_strongest": 11, "kinetic_energy_and_motion": "O 65%, Ca 17%"}, {"frequency_cm-1": 187, "symmetry": "A′", "area_percent_of_strongest": 16, "kinetic_energy_and_motion": "O 54%, Al 22%, Ca 18%"}, {"frequency_cm-1": 201, "symmetry": "A″", "area_percent_of_strongest": 5, "kinetic_energy_and_motion": "Ca 51%, O 31%"}, {"frequency_cm-1": 207, "symmetry": "A′", "area_percent_of_strongest": 4, "kinetic_energy_and_motion": "Ca 58%, O 22%"}, {"frequency_cm-1": 207, "symmetry": "A″", "area_percent_of_strongest": 2, "kinetic_energy_and_motion": "O 67%, Ca 20%"}, {"frequency_cm-1": 232, "symmetry": "A′", "area_percent_of_strongest": 10, "kinetic_energy_and_motion": "O 63%, Ca 18%"}, {"frequency_cm-1": 239, "symmetry": "A″", "area_percent_of_strongest": 6, "kinetic_energy_and_motion": "Al 34%, O 28%, Ca 28%"}, {"frequency_cm-1": 249, "symmetry": "A″", "area_percent_of_strongest": "<1", "kinetic_energy_and_motion": "Ca 49%, O 28%, Al 20%"}, {"frequency_cm-1": 267, "symmetry": "A′", "area_percent_of_strongest": 2, "kinetic_energy_and_motion": "Ca 53%, O 31%, Al 15%"}, {"frequency_cm-1": 268, "symmetry": "A″", "area_percent_of_strongest": 2, "kinetic_energy_and_motion": "O 62%, Al 19%"}, {"frequency_cm-1": 272, "symmetry": "A′", "area_percent_of_strongest": 8, "kinetic_energy_and_motion": "Al 45%, O 32%, Ca 19%"}, {"frequency_cm-1": 278, "symmetry": "A″", "area_percent_of_strongest": 5, "kinetic_energy_and_motion": "O 67%, Ca 23%"}, {"frequency_cm-1": 294, "symmetry": "A′", "area_percent_of_strongest": 1, "kinetic_energy_and_motion": "O 56%, Al 34%"}, {"frequency_cm-1": 315, "symmetry": "A″", "area_percent_of_strongest": 6, "kinetic_energy_and_motion": "O 79%"}, {"frequency_cm-1": 325, "symmetry": "A″", "area_percent_of_strongest": 3, "kinetic_energy_and_motion": "O 75%, Al 21%"}, {"frequency_cm-1": 326, "symmetry": "A′", "area_percent_of_strongest": 9, "kinetic_energy_and_motion": "O 62%, Ca 18%"}, {"frequency_cm-1": 336, "symmetry": "A′", "area_percent_of_strongest": 7, "kinetic_energy_and_motion": "O 50%, Al 38%"}, {"frequency_cm-1": 340, "symmetry": "A″", "area_percent_of_strongest": "<1", "kinetic_energy_and_motion": "O 59%, Al 32%"}, {"frequency_cm-1": 344, "symmetry": "A′", "area_percent_of_strongest": 9, "kinetic_energy_and_motion": "O 64%, Al 21%"}, {"frequency_cm-1": 358, "symmetry": "A′", "area_percent_of_strongest": 8, "kinetic_energy_and_motion": "O 64%, Al 23%"}, {"frequency_cm-1": 367, "symmetry": "A″", "area_percent_of_strongest": 4, "kinetic_energy_and_motion": "O 61%, Al 35%"}, {"frequency_cm-1": 376, "symmetry": "A″", "area_percent_of_strongest": 10, "kinetic_energy_and_motion": "O 63%, Al 23%"}, {"frequency_cm-1": 377, "symmetry": "A′", "area_percent_of_strongest": 24, "kinetic_energy_and_motion": "O 89%"}, {"frequency_cm-1": 392, "symmetry": "A′", "area_percent_of_strongest": 4, "kinetic_energy_and_motion": "O 85%"}, {"frequency_cm-1": 409, "symmetry": "A′", "area_percent_of_strongest": 9, "kinetic_energy_and_motion": "O 68%, Al 21%"}, {"frequency_cm-1": 414, "symmetry": "A″", "area_percent_of_strongest": 9, "kinetic_energy_and_motion": "O 73%, Al 20%"}, {"frequency_cm-1": 423, "symmetry": "A″", "area_percent_of_strongest": 2, "kinetic_energy_and_motion": "O 66%, Al 18%"}, {"frequency_cm-1": 428, "symmetry": "A″", "area_percent_of_strongest": 3, "kinetic_energy_and_motion": "O 51%, Al 35%"}, {"frequency_cm-1": 440, "symmetry": "A′", "area_percent_of_strongest": 3, "kinetic_energy_and_motion": "O 72%, Al 22%"}, {"frequency_cm-1": 469, "symmetry": "A″", "area_percent_of_strongest": 2, "kinetic_energy_and_motion": "O 70%, Al 19%"}, {"frequency_cm-1": 475, "symmetry": "A′", "area_percent_of_strongest": 2, "kinetic_energy_and_motion": "O 80%"}, {"frequency_cm-1": 493, "symmetry": "A″", "area_percent_of_strongest": 1, "kinetic_energy_and_motion": "O 60%, Al 28%"}, {"frequency_cm-1": 519, "symmetry": "A″", "area_percent_of_strongest": 4, "kinetic_energy_and_motion": "O 65%, Al 30%"}, {"frequency_cm-1": 521, "symmetry": "A′", "area_percent_of_strongest": 17, "kinetic_energy_and_motion": "O 84%"}, {"frequency_cm-1": 546, "symmetry": "A′", "area_percent_of_strongest": "<1", "kinetic_energy_and_motion": "O 57%, Si 28%, Al 15%"}, {"frequency_cm-1": 550, "symmetry": "A″", "area_percent_of_strongest": 1, "kinetic_energy_and_motion": "O 82%"}, {"frequency_cm-1": 564, "symmetry": "A′", "area_percent_of_strongest": 5, "kinetic_energy_and_motion": "Al 65%, O 31%"}, {"frequency_cm-1": 568, "symmetry": "A″", "area_percent_of_strongest": 2, "kinetic_energy_and_motion": "O 76%, Al 22%"}, {"frequency_cm-1": 574, "symmetry": "A″", "area_percent_of_strongest": 2, "kinetic_energy_and_motion": "O 66%, Al 24%"}, {"frequency_cm-1": 628, "symmetry": "A′", "area_percent_of_strongest": 2, "kinetic_energy_and_motion": "O 53%, Al 40%"}, {"frequency_cm-1": 644, "symmetry": "A″", "area_percent_of_strongest": 2, "kinetic_energy_and_motion": "Al 63%, O 28%"}, {"frequency_cm-1": 666, "symmetry": "A′", "area_percent_of_strongest": 100, "kinetic_energy_and_motion": "O 66%, Si 23%"}, {"frequency_cm-1": 725, "symmetry": "A″", "area_percent_of_strongest": 3, "kinetic_energy_and_motion": "O 83%, Al 16%"}, {"frequency_cm-1": 727, "symmetry": "A″", "area_percent_of_strongest": "<1", "kinetic_energy_and_motion": "Si 75%, O 19%; stretches Si–O"}, {"frequency_cm-1": 749, "symmetry": "A′", "area_percent_of_strongest": 3, "kinetic_energy_and_motion": "O 63%, Al 33%"}, {"frequency_cm-1": 828, "symmetry": "A′", "area_percent_of_strongest": 1, "kinetic_energy_and_motion": "O 77%, Al 23%"}, {"frequency_cm-1": 832, "symmetry": "A″", "area_percent_of_strongest": "<1", "kinetic_energy_and_motion": "O 72%, Al 27%"}, {"frequency_cm-1": 863, "symmetry": "A′", "area_percent_of_strongest": 3, "kinetic_energy_and_motion": "O 73%, Al 27%"}, {"frequency_cm-1": 879, "symmetry": "A″", "area_percent_of_strongest": 2, "kinetic_energy_and_motion": "O 81%, Si 17%; stretches Si–O"}, {"frequency_cm-1": 921, "symmetry": "A″", "area_percent_of_strongest": 1, "kinetic_energy_and_motion": "O 84%, Al 16%"}, {"frequency_cm-1": 931, "symmetry": "A′", "area_percent_of_strongest": 4, "kinetic_energy_and_motion": "O 79%, Si 21%; stretches Si–O"}, {"frequency_cm-1": 969, "symmetry": "A′", "area_percent_of_strongest": 30, "kinetic_energy_and_motion": "O 66%, Si 31%; stretches Si–O"}, {"frequency_cm-1": 1022, "symmetry": "A′", "area_percent_of_strongest": 12, "kinetic_energy_and_motion": "O 62%, Si 38%; stretches Si–O"}, {"frequency_cm-1": 1025, "symmetry": "A″", "area_percent_of_strongest": 4, "kinetic_energy_and_motion": "O 84%, Si 15%; stretches Si–O"}, {"frequency_cm-1": 1033, "symmetry": "A″", "area_percent_of_strongest": 3, "kinetic_energy_and_motion": "O 62%, Si 37%; stretches Si–O"}], "optical_modes_by_where_symmetry_allows_them": {"Raman and infrared": "28A′ + 29A″"}, "mean_electronic_permittivity": 3.0}, "ground_state": {"method": "r²SCAN", "program": "dft", "energy_above_hull_meV_per_atom": 56, "magnetic_order": "none"}, "notes_on_the_results": {"notes": ["In the vibration at 666 cm⁻¹, with the largest move of an atom taken as 0.1 Å, the first-order changes of length include +0.01 to +0.08 Å for Si–O (1.60 to 1.66 Å long, and changing most at 1.66), −0.04 to +0.06 Å for Al–O (1.73 to 2.06 Å long, and changing most at 1.75) and −0.05 to −0.01 Å for Ca–O (2.35 to 2.69 Å long, and changing most at 2.69).", "Polar modes are given at their transverse frequencies, with only the Raman area that is scattered within about 15 cm⁻¹ of those. Their longitudinal and oblique waves scatter at other frequencies, up to 1091 cm⁻¹, and are left out of the lines, the total and the shares.", "The remaining notes are on the crystal's structure and ground state.", "Another structure of this formula, one from the Materials Project in space group C2, lies 36 meV per atom below the crystal."]}, "run_times": {"this_property": ["r²SCAN DFPT Γ-point phonons, permittivity and Born charges with their ground state (20 atoms, 45 k-points, further k-points of its own for the field's response): 30 s on 16 vCPUs (AMD EPYC).", "r²SCAN DFPT Raman tensors and χ⁽²⁾ with their ground state (20 atoms, 3×3×3 k-mesh, 4×4×4 k-mesh for the density and further k-points of its own for the field's response): 48 s on 16 vCPUs (AMD EPYC).", "Together these used 21 vCPU-minutes."]}}